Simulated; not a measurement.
{"material": "ZrCr₂ on 6H-SiC(000-1)", "family": "contacts to silicon carbide", "design": {"semiconductor": "6H-SiC", "face": "(000-1)", "contact": "ZrCr2"}, "name": "ZrCr₂ on 6H-SiC(000-1)", "semiconductor": "6H-SiC", "semiconductor_face": "(000-1)", "contact": "ZrCr2", "contact_structure": "relaxed from COD 1524738", "contact_space_group": "Fd-3m", "spin": "none, so any magnetic order is left out", "terminating_element": null, "segregated_element": null, "method": "Periodic cells of alternating semiconductor and contact, each with two interfaces and its own orientation of the contact, which takes the strain. The learned potential PET-MAD chose each cell's endings and arrangement. Our DFT code then relaxed all but the semiconductor's middle in r²SCAN (PAW, 480 eV). A barrier joins r²SCAN's Fermi level to the bulk's HSE06 band edges through the electrostatic potential in that middle, with spin–orbit coupling in the valence edge. It is the named face's, and the interface energy is the mean of that face's and the opposite one's. The interface energy is against the bulk semiconductor and the strained contact, whose strain energy is the learned potential's, at the chemical potentials given, which are in the middle of any range that is left free, and against the pure element for any added atoms. That with no reservoir has each cell at the potentials that favour it least, of those that the two crystals allow. A relaxation has settled once its forces are under 0.12 eV/Å and the next step promises under 0.03 eV, or once they are under 0.35 eV/Å and two steps have gained under 0.03 eV.", "check_against_measurements": {"summary": "This method failed its comparison with measurements on such contacts. Against 8 published barriers of cleanly laid or reacted contacts on bare 6H-SiC, it was 0.39 eV off (root mean square), and 0.18 eV too high on average. Seven more, on oxygen-covered 3C-SiC, were 0.71 eV too low. Over all 15, the difference between two contacts was 0.51 eV off, which is worse than the 0.41 eV of predicting none, and had the right sign in only 12 of 23 pairs that differ by 0.2 eV or more. Most compounds, and interface energies, are unchecked. The calculated gaps are 0.11 to 0.14 eV under the measured ones in Hara's thesis (Kyoto University). So these values are this method's, and aren't known to be a real contact's.", "properties": {}}, "notes": ["with one cell, the barrier is that of the arrangement found, and another search could give a different one", "on this polar face the barrier is rough, as the potential's slope in the semiconductor's middle is followed in a straight line to the face", "every interface is clean and at 0 K; the search lets the outer 3 to 4 Å of each crystal mix, which for a reactive metal can take up most or all of the contact, as that may be only 11 Å thick", "the search is short and can miss the lowest arrangement, and the barriers have no image lowering or band bending", "the k-mesh is shifted to leave out the zone's centre, so states at a band's very edge aren't sampled; a negative barrier means that the Fermi level lies in the band, and its size is rough", "VASP supplied the band edges' small steps from the k-mesh to the true extrema, and the spin–orbit shift", "the search could add or remove outer atoms, so the element that meets the contact needn't be the one that usually ends this face"], "electron_barrier_eV": 1.57, "hole_barrier_eV": 1.34, "hse06_band_gap_eV": 2.91, "interface_energy_J_per_m2": 0.28, "interface_energy_with_no_reservoir_J_per_m2": 0.52, "values_are": "means over the cells", "cells_without_a_result": 0, "barrier_standard_error_eV": 0.27, "barrier_standard_error_is": "from the 0.27 eV by which such a contact's cells usually scatter", "chemical_potentials_against_the_elements_eV": {"Si": -0.36, "C": -0.36, "Zr": 0.0, "Cr": 0.0}, "cells": [{"contact_face": "(111)", "contact_strains_percent": [6.0, 6.0], "area_angstrom2": 24.6, "formula": "C24Cr12Si26Zr7", "electron_barrier_eV": 1.57, "hole_barrier_eV": 1.34, "interface_energy_J_per_m2": 0.28, "rough_electron_barrier_at_the_opposite_face_eV": 1.02, "k_mesh": [6, 6, 1], "largest_force_eV_per_angstrom": 0.094, "relaxation_settled": true, "thickest_mixed_layer_angstrom": 0.0, "contact_atoms": 19, "contact_atoms_over_3.6_angstrom_from_the_semiconductors": 12, "structure_from_the_learned_potential": {"lattice_angstrom": [[4.615, 2.664, 0.0], [-4.615, 2.664, 0.0], [1.535, -0.888, 33.666]], "species": ["Cr", "Cr", "Cr", "Zr", "Cr", "Zr", "Si", "Si", "Si", "C", "C", "C", "Si", "Si", "Si", "C", "C", "C", "Si", "Si", "Si", "C", "C", "C", "Si", "Si", "Si", "C", "C", "C", "Si", "Si", "Si", "C", "C", "C", "Si", "Si", "Si", "C", "C", "C", "Si", "Si", "Si", "C", "C", "C", "Si", "Si", "Si", "C", "C", "C", "Si", "Si", "Zr", "Cr", "Cr", "Cr", "Zr", "Cr", "Zr", "Cr", "Cr", "Cr", "Zr", "Cr", "Zr"], "cartesian_positions_angstrom": [[-3.835, 2.242, -14.4], [0.792, 2.208, -14.398], [-1.549, 3.551, -14.403], [-1.537, 0.892, -12.693], [1.54, 0.894, -12.358], [0.0, 3.557, -12.308], [0.008, 1.726, -10.37], [3.027, 1.796, -10.37], [-3.036, 1.812, -10.369], [0.001, 3.555, -9.796], [3.076, 3.555, -9.753], [1.538, 0.891, -9.729], [-0.001, 3.556, -7.888], [3.076, 3.556, -7.856], [-3.078, 3.556, -7.845], [-1.535, 2.668, -7.257], [-0.002, 5.327, -7.256], [1.534, 2.67, -7.257], [-1.534, 2.665, -5.349], [0.0, -0.002, -5.348], [1.538, 2.667, -5.348], [1.539, 0.888, -4.728], [-1.537, 0.888, -4.727], [0.001, 3.552, -4.724], [1.538, 0.888, -2.831], [-1.538, 0.888, -2.831], [0.0, 3.553, -2.831], [0.0, 1.776, -2.204], [1.538, 4.441, -2.204], [-1.538, 4.441, -2.204], [0.0, 1.776, -0.317], [1.538, 4.441, -0.317], [-1.538, 4.441, -0.317], [-1.538, 2.664, 0.307], [0.0, 0.0, 0.307], [1.538, 2.664, 0.307], [-1.538, 2.664, 2.2], [0.0, 0.0, 2.2], [1.538, 2.664, 2.2], [0.0, 1.776, 2.831], [1.538, 4.441, 2.831], [-1.538, 4.441, 2.831], [-0.0, 1.774, 4.719], [1.538, 4.438, 4.719], [-1.54, 4.439, 4.719], [1.538, 0.883, 5.348], [-1.537, 0.887, 5.348], [-0.002, 3.551, 5.348], [0.018, 3.538, 7.238], [3.058, 3.539, 7.238], [1.539, 0.907, 7.238], [1.538, 2.662, 7.857], [0.0, -0.003, 7.85], [-1.538, 2.661, 7.85], [0.002, -0.0, 9.74], [-1.533, 2.665, 9.746], [1.543, 2.666, 10.112], [-3.081, 2.662, 11.567], [-0.76, 4.003, 11.568], [-0.756, 1.326, 11.568], [1.545, 2.664, 13.057], [0.006, 0.0, 13.523], [-1.532, 2.664, 13.99], [0.774, 1.335, 15.463], [0.778, 3.992, 15.464], [3.078, 2.666, 15.464], [-1.533, 2.666, 16.933], [1.543, 2.666, 17.386], [0.006, 0.002, 17.863]]}, "structure_relaxed_in_r2scan": {"lattice_angstrom": [[4.615, 2.664, 0.0], [-4.615, 2.664, 0.0], [1.539, -0.878, 33.679]], "species": ["Cr", "Cr", "Cr", "Zr", "Cr", "Zr", "Si", "Si", "Si", "C", "C", "C", "Si", "Si", "Si", "C", "C", "C", "Si", "Si", "Si", "C", "C", "C", "Si", "Si", "Si", "C", "C", "C", "Si", "Si", "Si", "C", "C", "C", "Si", "Si", "Si", "C", "C", "C", "Si", "Si", "Si", "C", "C", "C", "Si", "Si", "Si", "C", "C", "C", "Si", "Si", "Zr", "Cr", "Cr", "Cr", "Zr", "Cr", "Zr", "Cr", "Cr", "Cr", "Zr", "Cr", "Zr"], "cartesian_positions_angstrom": [[-3.833, 2.231, -14.463], [0.776, 2.197, -14.463], [-1.557, 3.551, -14.464], [-1.538, 0.886, -12.837], [1.536, 0.887, -12.528], [0.002, 3.552, -12.362], [0.014, 1.712, -10.402], [3.014, 1.796, -10.402], [-3.029, 1.821, -10.401], [0.0, 3.552, -9.81], [3.076, 3.552, -9.738], [1.538, 0.888, -9.707], [0.0, 3.552, -7.905], [3.077, 3.552, -7.858], [-3.076, 3.552, -7.842], [-1.531, 2.666, -7.248], [-0.002, 5.322, -7.247], [1.533, 2.669, -7.248], [-1.534, 2.666, -5.351], [-0.001, -0.004, -5.351], [1.535, 2.668, -5.351], [1.538, 0.888, -4.724], [-1.538, 0.888, -4.723], [0.0, 3.553, -4.718], [1.538, 0.888, -2.831], [-1.538, 0.888, -2.831], [0.0, 3.553, -2.831], [0.0, 1.776, -2.204], [1.538, 4.441, -2.204], [-1.538, 4.441, -2.204], [0.0, 1.776, -0.317], [1.538, 4.441, -0.317], [-1.538, 4.441, -0.317], [-1.538, 2.664, 0.307], [0.0, 0.0, 0.307], [1.538, 2.664, 0.307], [-1.538, 2.664, 2.2], [0.0, 0.0, 2.2], [1.538, 2.664, 2.2], [0.0, 1.776, 2.831], [1.538, 4.441, 2.831], [-1.538, 4.441, 2.831], [0.001, 1.776, 4.722], [1.538, 4.44, 4.722], [-1.538, 4.441, 4.722], [1.539, 0.886, 5.346], [-1.537, 0.889, 5.346], [-0.001, 3.553, 5.346], [0.016, 3.541, 7.242], [3.06, 3.544, 7.242], [1.541, 0.907, 7.241], [1.539, 2.664, 7.863], [0.001, -0.0, 7.844], [-1.538, 2.664, 7.85], [0.001, -0.001, 9.718], [-1.539, 2.664, 9.733], [1.541, 2.664, 10.134], [-3.092, 2.662, 11.546], [-0.76, 4.009, 11.544], [-0.757, 1.321, 11.545], [1.544, 2.664, 13.005], [0.005, 0.0, 13.481], [-1.532, 2.665, 13.933], [0.776, 1.338, 15.414], [0.778, 3.994, 15.409], [3.075, 2.668, 15.407], [-1.537, 2.668, 16.88], [1.539, 2.668, 17.316], [0.001, 0.004, 17.803]]}}], "notes_on_the_results": {"notes": ["the search could add or remove atoms at the chemical potentials given, as if from a reservoir, and the interface energy includes what that gained; had the two crystals been their only source, with pure elements left over, the same cells would give 0.52 J/m², or less if those elements reacted in turn"]}, "run_times": ["structure search with the learned potential PET-MAD, 2 runs (69 to 166 atoms): 371 to 808 s each on 16 vCPUs (AMD EPYC).", "r²SCAN relaxation in our DFT code (69 atoms): 138 s on 16 vCPUs (AMD EPYC).", "r²SCAN single point in our DFT code (69 atoms): 209 s on 16 vCPUs (Intel Xeon)."]}